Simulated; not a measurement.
{"formula": "Sb2Te2Se", "space_group": "R-3m", "property": "band gap", "method": {"name": "HSE06, without phonons or spin–orbit coupling, but for the values that name the coupling", "program": "dft"}, "notes": ["The change that spin–orbit coupling makes to the gap is from HSE06 made self-consistent with it.", "In our tests on 16 gaps under 4 eV, HSE06 with the coupling was 0.2 eV narrower than measured on average, and it can be 1 eV narrower in an ionic crystal.", "The remaining notes are on the crystal's structure and ground state.", "The ground state's two gaps alone don't show whether spin–orbit coupling has inverted the bands."], "caution": "Some of these results are doubtful; see the notes after them.", "structure": {"cell": {"a": 4.199, "c": 30.501}, "sites": [["Sb", "6c", 0, 0, 0.3919], ["Te", "6c", 0, 0, 0.218], ["Se", "3a", 0, 0, 0]], "relaxed_in": "r²SCAN+rVV10", "starting_structure": "a measured one from the Crystallography Open Database"}, "values": {"band_gap_eV": 0.35, "gap_type": "direct", "valence_top_at": "Γ", "conduction_bottom_at": "Γ", "least_direct_gap_eV": 0.35, "band_gap_with_spin_orbit_eV": 0.0}, "measured": ["Measured: band gap 0.34 eV (296 K, optical transmission)."], "ground_state": {"method": "r²SCAN+rVV10", "program": "dft", "energy_above_hull_meV_per_atom": 0, "band_gap_eV": 0.19, "band_gap_with_spin_orbit_eV": 0.08, "magnetic_order": "none"}, "notes_on_the_results": {"notes": ["With the coupling, any gap is under 0.05 eV.", "The remaining notes are on the crystal's structure and ground state.", "Learned potentials relaxed some other structures of this formula and put them higher, and DFT didn't calculate them, so one may still be lower."], "on_the_method": {"known_error": "In our tests on 27 semiconductors to which it gave under 1 eV, HSE06 missed the measured gap by 0.2 eV on average."}}, "run_times": {"this_property": ["HSE06 single point with band energies, 4 runs (5 atoms, 100 k-points): from 28 s (bands at 3 k-points) to 53 s (bands at 4 k-points) on 16 vCPUs (AMD EPYC), summing to 2.5 min.", "HSE06+SOC single point (5 atoms, 100 k-points): 2.5 min on 16 vCPUs (AMD EPYC).", "Together these used 80 vCPU-minutes."]}}